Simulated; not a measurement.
{"material": "amorphous Y₂O₃", "defect": "Si in place of O", "method": "These results are calculated by density functional theory, in the hybrid HSE06 unless a key names another functional. The film is modelled by 6 periodic cells, with no surface, which were chosen from 12 for a low energy and a wide gap. First the learned potential PET-MAD-S 1.6 quenched them from the melt at about 600 K/ps, with springs to keep hot anions from pairing. r²SCAN then aged each by keeping whichever of over 100 local disturbances lowered it, and r²SCAN+rVV10 relaxed it to zero stress. Plain r²SCAN then relaxed its atoms once more. Each site is a random O atom of a cell. The film only relaxes about the defect, and isn't melted or annealed with it, so an impurity that was there during growth may be bonded otherwise. Our plane-wave PAW DFT code relaxed each charge at fixed volume and spin, first in r²SCAN (500 eV) from distorted starts and from the neighbouring charges' structures, and then in HSE06 (450 eV) from the best of those, at the k-point (¼, ¼, ¼), with Γ too for the band edges. Spin–orbit coupling and zero-point motion are left out. Charged cells have Kumagai and Oba's correction, and vertical levels that of Gake et al., both in our own code, with the film's dielectric constants from perturbation theory in r²SCAN, at Γ in one to three of its cells.", "known_error": "In our tests, mostly on vacancies, H and main-group guests in oxides and nitrides, a site's thermodynamic level in HSE06 moved by 0.05 eV in VASP at the same structures (root mean square), by 0.2 in a cell four times as large, and by 0.2 with 60% more starts, which moved a mean of six sites by 0.1. Most hardly moved, and a few by 1 eV or more. Those starts moved HSE06's vertical levels by 0.4 eV, and formation energies in both HSE06 and r²SCAN by 0.2, apart from two sites in Si₃N₄. Where we compared them, HSE06's gaps of such cells lay from about 1.5 eV under measured ones (SiO₂ and AlN) to about 1 over (Nb₂O₅), so whether a level near an edge is in a real film's gap isn't settled.", "check_against_measurements": "In HSE06, eleven vertical levels in amorphous oxides were 0.9 eV from measured absorption, photoemission and detrapping energies (root mean square), which misses our bar of 0.6, though an absorption also has the attraction that these leave out. The error in a change was 1.2 eV, against 2.1 for predicting none. HSE06's thermodynamic levels in two silicate glasses failed against redox potentials in melts: under 80% of pairs were in order, and changes were worse than predicting none. A melt compensates each charge and these cells don't, and the errors follow the defect's charge, by about 1 eV for each unit.", "definitions": "A level is the Fermi level at which two relaxed charges are equal in energy, whatever barrier lies between them. A vertical level keeps the atoms of its first charge, and has no attraction between electron and hole. Each method's edges are its own highest filled and lowest empty levels of the same cell with nothing added. They can be tail states, and they and the film's own traps can lie on the miscoordinated atoms that a fast quench leaves. U is the level at which a charge gains an electron less that at which it loses one. It is given only at sites where every carrier is on or beside the defect, so its mean needn't be the difference of the mean levels. A carrier counts as spread if under about half of it lies in a sphere of 15 atoms' volume. So small a cell can't hold a shallow, hydrogen-like state. A state with no unpaired electron is spin-restricted. Each method has its own state of each charge, which is the lowest that it found, except that one with a spread carrier has to be 0.7 eV lower to count, and one with a carrier trapped elsewhere 0.5 eV. Charges that weren't tried can be lower, as the film itself can trap further carriers. A bond is any contact within 0.45 Å of the covalent radii's sum that no third atom bridges at over 80°. Formation energies have the Fermi level at the method's own valence edge, and exchange atoms with Si and O₂ molecules. They leave out what the glass itself gained, where undoing the defect shows a gain. An atom's spin or share is that in its Voronoi cell.", "charges_tried": ["+2", "+1", "0", "−1", "−2"], "site": "1 of 6", "place_angstrom": [4.89, 10.85, 6.35], "bonds_of_the_O_that_was_there_in_r2scan": "Y at 2.24, Y at 2.25, Y at 2.29, Y at 2.29 Å", "the_host_cells_atoms_by_number_of_bonds_in_r2scan": {"O": {"3": 5, "4": 50, "5": 8}, "Y": {"5": 7, "6": 25, "7": 10}}, "structure_before_relaxing_made_from_the_r2scan_host": {"lattice_angstrom": [[11.447, -0.63, -0.244], [-0.638, 11.466, -0.022], [-0.244, -0.023, 11.673]], "positions_angstrom": {"O1": [-1.3, 8.05, 9.41], "O2": [4.0, 6.81, 1.07], "O3": [8.8, 2.86, 5.85], "O4": [5.78, 7.63, 10.73], "O5": [1.81, 8.59, 10.9], "O6": [0.43, 0.44, 5.36], "O7": [6.65, 5.48, 5.06], "O8": [5.07, 10.52, 9.45], "O9": [8.83, 3.55, 8.6], "O10": [-0.7, 9.16, 1.56], "O11": [3.19, 5.46, 10.07], "O12": [2.24, 10.98, 5.9], "O13": [8.28, -0.29, 6.14], "O14": [6.26, 0.09, 3.66], "O15": [3.52, 0.38, 0.17], "O16": [0.03, 3.44, 5.48], "O17": [-0.06, -0.43, 8.0], "O18": [3.64, 8.21, 5.31], "O19": [1.57, 3.21, 3.0], "O20": [1.84, 8.87, 2.62], "O21": [0.8, 0.23, 2.47], "O22": [4.72, 2.77, 2.0], "O23": [3.01, 5.08, 6.77], "O24": [7.94, 8.95, 0.89], "O25": [8.37, 0.71, 9.54], "O26": [5.53, 4.9, 7.53], "O27": [2.99, 2.26, 8.83], "O28": [9.39, 0.52, 3.33], "O29": [6.64, 1.1, 11.92], "O30": [5.51, 8.12, 3.34], "O31": [0.7, 2.22, -0.08], "O32": [1.08, 6.11, 1.84], "O33": [-0.35, 8.97, 4.67], "O34": [5.81, 2.56, 5.43], "O35": [0.27, 5.18, 10.81], "O36": [9.27, 5.97, 3.02], "O37": [9.59, -0.06, 0.45], "O38": [6.35, 5.49, 1.85], "O39": [11.61, 1.63, 8.48], "O40": [9.11, 3.28, -0.02], "O41": [0.09, 5.55, 8.01], "O42": [2.23, 10.83, 8.69], "O43": [5.15, 9.82, 0.6], "O44": [5.81, 1.82, 8.56], "O45": [5.98, 4.23, 10.79], "O46": [6.59, 8.0, 6.32], "O47": [10.36, 3.0, 2.43], "O48": [-0.21, 10.53, -0.76], "O49": [1.36, 8.22, 7.58], "O50": [3.91, 5.42, 4.12], "O51": [2.92, 2.34, 5.83], "O52": [8.22, 9.22, 4.02], "O53": [7.69, 6.01, 8.68], "O54": [8.14, 9.51, 9.65], "O55": [3.49, 0.3, 3.05], "O56": [7.76, 3.11, 3.06], "O57": [9.33, 6.18, -0.13], "O58": [0.42, 6.11, 4.71], "O59": [4.09, 7.62, 8.34], "O60": [9.28, 5.51, 5.91], "O61": [2.62, 3.92, 0.46], "O62": [9.37, 8.07, 6.42], "Y63": [1.16, 10.48, 4.11], "Y64": [1.22, 10.2, 0.86], "Y65": [7.77, 1.39, 4.68], "Y66": [0.34, 4.14, 1.16], "Y67": [1.62, 0.89, 7.28], "Y68": [4.86, 6.48, 6.02], "Y69": [3.28, 9.46, 7.07], "Y70": [6.36, 11.52, 7.91], "Y71": [11.13, 6.74, 6.16], "Y72": [5.57, 5.92, 9.46], "Y73": [9.8, 5.29, 9.64], "Y74": [4.41, 0.82, 4.96], "Y75": [7.59, 4.46, 6.9], "Y76": [2.62, 1.95, 1.62], "Y77": [8.35, 4.93, 1.28], "Y78": [1.99, 4.41, 4.89], "Y79": [5.32, 0.27, 1.66], "Y80": [4.69, 4.58, 0.61], "Y81": [-2.12, 10.66, 2.46], "Y82": [8.75, 1.7, 1.48], "Y83": [0.02, 1.93, 3.84], "Y84": [0.39, 9.52, 9.13], "Y85": [10.55, 3.02, 7.24], "Y86": [8.13, 7.09, 4.72], "Y87": [9.85, 4.14, 4.25], "Y88": [2.1, 6.53, 0.02], "Y89": [10.53, 0.22, 10.05], "Y90": [3.43, 7.42, 3.22], "Y91": [7.4, 2.61, 10.11], "Y92": [9.57, 10.1, 5.76], "Y93": [6.12, 7.79, 1.3], "Y94": [7.08, 10.56, -0.57], "Y95": [2.21, 6.3, 8.28], "Y96": [4.32, 3.16, 7.29], "Y97": [4.16, 0.7, 9.82], "Y98": [1.54, 3.42, 10.1], "Y99": [4.05, 8.82, 10.4], "Y100": [8.08, 8.0, 8.1], "Y101": [6.09, 9.63, 4.83], "Y102": [5.78, 4.07, 3.63], "Y103": [9.33, 8.27, 11.15], "Y104": [-0.12, 7.55, 2.96], "Si105": [4.89, 10.85, 6.35]}}, "gap_in_hse06_ev": 5.4, "gap_in_r2scan_ev": 4.39, "levels": [{"charges": "+2/+1", "above_valence_edge_in_hse06_ev": 3.79, "below_conduction_edge_in_hse06_ev": 1.61, "above_valence_edge_in_r2scan_ev": 2.89}, {"charges": "+1/0", "above_valence_edge_in_hse06_ev": 3.44, "below_conduction_edge_in_hse06_ev": 1.97, "above_valence_edge_in_r2scan_ev": 2.74}, {"charges": "0/−1", "above_valence_edge_in_hse06_ev": 4.21, "below_conduction_edge_in_hse06_ev": 1.19, "above_valence_edge_in_r2scan_ev": 3.33}, {"charges": "−1/−2", "above_valence_edge_in_hse06_ev": 3.63, "below_conduction_edge_in_hse06_ev": 1.77, "above_valence_edge_in_r2scan_ev": 2.94}, {"charges": "+2/0", "above_valence_edge_in_hse06_ev": 3.61, "below_conduction_edge_in_hse06_ev": 1.79, "above_valence_edge_in_r2scan_ev": 2.82}, {"charges": "0/−2", "above_valence_edge_in_hse06_ev": 3.92, "below_conduction_edge_in_hse06_ev": 1.48, "above_valence_edge_in_r2scan_ev": 3.13}], "vertical_levels": [{"from_charge": "+1", "to_charge": "+2", "above_valence_edge_in_hse06_ev": 2.11, "below_conduction_edge_in_hse06_ev": 3.29}, {"from_charge": "+1", "to_charge": "0", "above_valence_edge_in_hse06_ev": 4.45, "below_conduction_edge_in_hse06_ev": 0.96}, {"from_charge": "0", "to_charge": "+1", "above_valence_edge_in_hse06_ev": 2.53, "below_conduction_edge_in_hse06_ev": 2.87}, {"from_charge": "0", "to_charge": "−1", "above_valence_edge_in_hse06_ev": 5.53, "below_conduction_edge_in_hse06_ev": -0.13, "notes_on_hse06": ["Here it lies within the conduction band."]}, {"from_charge": "−1", "to_charge": "0", "above_valence_edge_in_hse06_ev": 2.23, "below_conduction_edge_in_hse06_ev": 3.17}, {"from_charge": "−1", "to_charge": "−2", "above_valence_edge_in_hse06_ev": 4.39, "below_conduction_edge_in_hse06_ev": 1.01}, {"from_charge": "−2", "to_charge": "−1", "above_valence_edge_in_hse06_ev": 2.88, "below_conduction_edge_in_hse06_ev": 2.53}], "u_by_charge_in_hse06_ev": {"+1": -0.36, "0": 0.77, "−1": -0.58}, "states_in_hse06": [{"charge": "+2", "unpaired_electrons": 0, "carriers": "on or beside the defect", "lowest_of_the_charges_tried_at_fermi_levels": "below 3.61 eV", "formation_energy_in_r2scan_ev": 2.69, "correction_included_in_hse06_ev": 0.44, "bonds_of_the_added_Si": "O at 1.72, O at 1.78, Y at 2.95, Y at 3.19 Å", "new_bonds_between_anions": ["O12–Si105 at 1.72 Å", "O14–Si105 at 1.78 Å"], "other_minima": [{"uncorrected_energy_over_this_in_hse06_ev": 0.54, "unpaired_electrons": 0}, {"uncorrected_energy_over_this_in_hse06_ev": 0.77, "unpaired_electrons": 2}], "unpaired_electrons_tried_in_either_method": [0, 2], "starts": {"HSE06": 3, "r²SCAN": 16}, "largest_force_ev_per_angstrom": 0.037, "relaxed_positions_of_atoms_that_moved_over_0.15_angstrom": {"O6": [0.59, 0.35, 5.42], "O11": [3.28, 5.36, 10.16], "O12": [2.75, 11.08, 5.65], "O14": [5.76, 0.1, 4.38], "O15": [3.58, 0.57, 0.04], "O19": [2.01, 2.78, 3.4], "O22": [4.69, 2.72, 2.2], "O23": [2.93, 5.23, 6.83], "O29": [6.71, 1.1, 12.05], "O32": [0.77, 6.05, 1.62], "O34": [5.73, 2.85, 5.22], "O35": [0.39, 5.22, 10.52], "O41": [0.0, 5.63, 7.87], "O42": [2.2, 10.83, 8.52], "O44": [5.94, 1.81, 8.74], "O45": [6.14, 4.29, 10.98], "O47": [10.62, 2.84, 2.41], "O51": [2.79, 2.49, 5.99], "O55": [3.35, 0.2, 2.73], "Y65": [7.64, 1.46, 4.75], "Y66": [0.01, 4.2, 0.82], "Y69": [3.2, 9.23, 7.13], "Y70": [6.48, 11.47, 8.06], "Y73": [9.85, 5.42, 9.48], "Y74": [3.88, 1.78, 4.22], "Y76": [2.34, 1.9, 1.43], "Y77": [8.26, 5.03, 1.09], "Y78": [1.95, 4.48, 5.02], "Y79": [5.2, 0.32, 1.52], "Y95": [2.1, 6.26, 8.41], "Y96": [4.53, 2.92, 7.23], "Y102": [5.91, 4.3, 3.6], "Si105": [4.39, 11.49, 5.98]}}, {"charge": "+1", "unpaired_electrons": 1, "carriers": "on or beside the defect", "formation_energy_in_r2scan_ev": 5.58, "correction_included_in_hse06_ev": 0.13, "bonds_of_the_added_Si": "O at 1.73, Y at 2.83, Y at 2.95, Y at 3.03, Y at 3.11 Å", "new_bonds_between_anions": ["O12–Si105 at 1.73 Å"], "atoms_with_most_spin": [{"atom": "Si105", "spin": 0.55}], "unpaired_electrons_tried_in_either_method": [1, 3], "starts": {"HSE06": 2, "r²SCAN": 19}, "largest_force_ev_per_angstrom": 0.029, "relaxed_positions_of_atoms_that_moved_over_0.15_angstrom": {"O2": [3.93, 6.7, 1.18], "O4": [5.69, 7.49, 10.81], "O6": [0.6, 0.35, 5.42], "O7": [6.66, 5.62, 5.13], "O11": [3.27, 5.33, 10.16], "O12": [2.59, 11.01, 5.84], "O14": [6.45, 0.11, 3.45], "O18": [3.53, 8.12, 5.38], "O19": [2.07, 2.8, 3.41], "O22": [4.7, 2.78, 2.2], "O28": [9.47, 0.52, 3.49], "O32": [0.74, 6.03, 1.63], "O34": [5.78, 2.84, 5.22], "O35": [0.38, 5.19, 10.52], "O40": [9.22, 3.25, 0.09], "O41": [-0.02, 5.62, 7.86], "O44": [5.98, 1.78, 8.7], "O45": [6.12, 4.25, 10.95], "O47": [10.62, 2.84, 2.42], "O51": [2.78, 2.5, 5.99], "O55": [3.45, 0.21, 2.85], "O56": [7.9, 3.24, 3.04], "Y65": [7.63, 1.44, 4.74], "Y66": [0.0, 4.15, 0.83], "Y69": [3.16, 9.17, 7.17], "Y70": [6.5, 11.4, 8.1], "Y73": [9.84, 5.39, 9.47], "Y74": [3.96, 1.81, 4.25], "Y76": [2.4, 1.87, 1.46], "Y77": [8.28, 5.0, 1.14], "Y78": [1.97, 4.48, 5.03], "Y82": [8.79, 1.67, 1.63], "Y83": [0.13, 1.89, 3.94], "Y95": [2.08, 6.22, 8.43], "Y96": [4.49, 2.95, 7.27], "Y98": [1.69, 3.37, 10.1], "Y102": [5.92, 4.32, 3.61], "Si105": [4.16, 11.55, 6.31]}}, {"charge": "0", "unpaired_electrons": 0, "carriers": "on or beside the defect", "lowest_of_the_charges_tried_at_fermi_levels": "above 3.61 eV and below 3.92 eV", "formation_energy_in_r2scan_ev": 8.33, "bonds_of_the_added_Si": "O at 1.79, Y at 2.82, Y at 2.82, Y at 2.95, Y at 3.13, Y at 3.22 Å", "new_bonds_between_anions": ["O12–Si105 at 1.79 Å"], "other_minima": [{"uncorrected_energy_over_this_in_hse06_ev": 0.27, "unpaired_electrons": 0}], "unpaired_electrons_tried_in_either_method": [0, 2], "starts": {"HSE06": 3, "r²SCAN": 25}, "largest_force_ev_per_angstrom": 0.029, "relaxed_positions_of_atoms_that_moved_over_0.15_angstrom": {"O2": [3.91, 6.68, 1.2], "O4": [5.66, 7.5, 10.82], "O6": [0.66, 0.34, 5.43], "O7": [6.67, 5.66, 5.15], "O12": [2.61, 11.08, 5.83], "O14": [6.94, 0.34, 3.03], "O18": [3.49, 8.1, 5.4], "O19": [2.09, 2.83, 3.4], "O22": [4.72, 2.82, 2.21], "O23": [2.95, 5.22, 6.86], "O28": [9.62, 0.4, 3.61], "O30": [5.38, 8.3, 3.31], "O32": [0.7, 5.97, 1.64], "O34": [5.76, 2.9, 5.25], "O35": [0.34, 5.15, 10.55], "O37": [9.54, -0.05, 0.6], "O40": [9.16, 3.21, 0.19], "O41": [0.01, 5.63, 7.88], "O44": [5.98, 1.88, 8.77], "O45": [6.16, 4.31, 11.0], "O47": [10.57, 2.78, 2.47], "O51": [2.8, 2.51, 6.02], "O55": [3.54, 0.22, 2.87], "O56": [7.89, 3.31, 3.09], "O57": [9.37, 6.12, -0.26], "Y63": [1.34, 10.44, 4.11], "Y65": [7.51, 1.45, 4.81], "Y66": [-0.08, 4.09, 0.85], "Y69": [3.2, 9.26, 7.17], "Y70": [6.41, 11.5, 8.06], "Y73": [9.85, 5.4, 9.46], "Y74": [3.95, 1.84, 4.27], "Y76": [2.42, 1.87, 1.46], "Y77": [8.26, 4.99, 1.16], "Y78": [1.98, 4.5, 5.05], "Y82": [8.64, 1.57, 1.79], "Y83": [0.17, 1.89, 3.97], "Y89": [10.6, 0.19, 9.9], "Y91": [7.49, 2.6, 10.24], "Y92": [9.56, 10.22, 5.65], "Y95": [2.11, 6.27, 8.43], "Y96": [4.52, 2.93, 7.31], "Y102": [5.92, 4.36, 3.63], "Si105": [4.32, 11.51, 6.16]}}, {"charge": "−1", "unpaired_electrons": 1, "carriers": "on or beside the defect", "formation_energy_in_r2scan_ev": 11.66, "correction_included_in_hse06_ev": 0.0, "bonds_of_the_added_Si": "Y at 2.80, Y at 2.88, Y at 2.95, Y at 3.00, Y at 3.03, Y at 3.23 Å", "atoms_with_most_spin": [{"atom": "Si105", "spin": 0.62}], "other_minima": [{"uncorrected_energy_over_this_in_hse06_ev": 0.18, "unpaired_electrons": 1}], "unpaired_electrons_tried_in_either_method": [1], "starts": {"HSE06": 2, "r²SCAN": 23}, "largest_force_ev_per_angstrom": 0.022, "relaxed_positions_of_atoms_that_moved_over_0.15_angstrom": {"O2": [3.7, 6.73, 1.5], "O4": [5.41, 7.23, 11.11], "O6": [0.94, 0.4, 5.48], "O7": [6.75, 5.62, 5.18], "O10": [-0.84, 9.16, 1.36], "O11": [3.28, 5.34, 10.28], "O12": [1.68, 8.68, 5.25], "O13": [8.29, -0.51, 6.26], "O14": [6.92, 0.46, 3.12], "O17": [-0.06, -0.22, 8.06], "O18": [4.29, 8.18, 5.4], "O19": [2.07, 2.86, 3.5], "O20": [1.65, 8.83, 2.43], "O21": [0.99, 0.3, 2.35], "O22": [4.63, 3.03, 2.32], "O23": [2.81, 5.56, 6.79], "O24": [7.83, 8.87, 0.7], "O25": [8.56, 0.73, 9.6], "O26": [5.57, 4.67, 7.69], "O27": [3.2, 2.19, 9.02], "O28": [9.68, 0.13, 3.9], "O30": [4.72, 9.19, 2.98], "O32": [0.41, 6.0, 1.57], "O33": [-0.92, 9.53, 4.11], "O34": [5.85, 2.87, 5.32], "O35": [0.38, 5.19, 10.54], "O37": [9.4, -0.06, 0.79], "O38": [6.29, 5.76, 1.95], "O39": [11.82, 1.79, 8.4], "O40": [9.11, 3.21, 0.17], "O41": [0.04, 5.64, 7.87], "O43": [5.19, 9.78, 0.38], "O44": [6.01, 1.64, 8.81], "O45": [6.2, 4.3, 11.08], "O46": [6.84, 8.06, 6.23], "O47": [10.51, 2.65, 2.45], "O48": [-0.32, 10.59, -0.85], "O49": [1.29, 8.11, 7.87], "O50": [3.96, 5.53, 4.31], "O51": [2.88, 2.71, 6.16], "O52": [7.48, 8.71, 3.43], "O53": [7.7, 6.11, 8.55], "O54": [7.86, 9.51, 9.45], "O56": [7.9, 3.46, 2.96], "O57": [9.27, 6.15, -0.36], "O58": [0.43, 6.16, 4.5], "O60": [9.42, 5.48, 5.84], "O61": [2.5, 3.97, 0.63], "O62": [9.68, 8.18, 6.26], "Y64": [1.06, 10.23, 0.8], "Y65": [7.58, 1.25, 5.0], "Y66": [-0.15, 4.04, 0.84], "Y67": [1.81, 1.06, 7.44], "Y68": [4.88, 6.31, 6.24], "Y69": [3.04, 9.05, 6.94], "Y70": [6.56, 11.24, 8.13], "Y71": [11.37, 6.69, 6.07], "Y72": [5.7, 5.81, 9.57], "Y73": [9.87, 5.41, 9.45], "Y74": [3.96, 1.99, 4.35], "Y77": [8.17, 5.04, 1.12], "Y78": [1.98, 4.56, 5.04], "Y79": [5.28, -0.19, 1.85], "Y80": [4.6, 4.8, 0.74], "Y81": [-2.29, 10.48, 2.55], "Y82": [8.46, 1.61, 1.77], "Y83": [0.15, 1.84, 3.91], "Y86": [8.29, 7.13, 4.7], "Y87": [9.84, 4.1, 4.09], "Y88": [1.96, 6.52, 0.25], "Y89": [10.69, 0.31, 9.8], "Y90": [3.22, 7.66, 3.54], "Y91": [7.46, 2.56, 10.24], "Y92": [9.78, 10.28, 5.68], "Y93": [6.0, 8.01, 1.54], "Y95": [2.1, 6.25, 8.59], "Y96": [4.69, 2.75, 7.39], "Y97": [4.29, 0.53, 9.94], "Y98": [1.76, 3.43, 10.18], "Y99": [4.04, 8.66, 10.37], "Y100": [8.24, 8.07, 7.89], "Y101": [5.96, 9.5, 4.83], "Y102": [5.95, 4.36, 3.63], "Y103": [9.19, 8.27, 11.03], "Y104": [-0.27, 7.62, 2.83], "Si105": [4.23, 11.46, 6.19]}}, {"charge": "−2", "unpaired_electrons": 0, "lowest_of_the_charges_tried_at_fermi_levels": "above 3.92 eV", "formation_energy_in_r2scan_ev": 14.6, "correction_included_in_hse06_ev": 0.2, "bonds_of_the_added_Si": "Y at 2.78, Y at 2.83, Y at 2.89, Y at 2.91, Y at 2.97, Y at 3.12 Å", "unpaired_electrons_tried_in_either_method": [0], "starts": {"HSE06": 1, "r²SCAN": 10}, "largest_force_ev_per_angstrom": 0.022, "relaxed_positions_of_atoms_that_moved_over_0.15_angstrom": {"O2": [3.68, 6.72, 1.51], "O4": [5.4, 7.22, 11.13], "O6": [0.93, 0.4, 5.49], "O7": [6.75, 5.62, 5.18], "O8": [5.09, 10.38, 9.53], "O10": [-0.83, 9.16, 1.37], "O11": [3.27, 5.35, 10.29], "O12": [1.67, 8.7, 5.27], "O13": [8.29, -0.52, 6.28], "O14": [6.96, 0.49, 3.07], "O17": [-0.07, -0.23, 8.07], "O18": [4.27, 8.17, 5.43], "O19": [2.08, 2.85, 3.5], "O20": [1.65, 8.84, 2.44], "O21": [0.95, 0.29, 2.36], "O22": [4.63, 3.04, 2.31], "O23": [2.82, 5.53, 6.81], "O24": [7.83, 8.87, 0.72], "O25": [8.54, 0.73, 9.6], "O26": [5.57, 4.67, 7.69], "O27": [3.17, 2.2, 9.01], "O28": [9.69, 0.11, 3.91], "O30": [4.71, 9.18, 2.99], "O32": [0.4, 6.01, 1.58], "O33": [-0.92, 9.51, 4.13], "O34": [5.84, 2.89, 5.31], "O35": [0.37, 5.2, 10.55], "O37": [9.42, -0.06, 0.78], "O38": [6.28, 5.77, 1.96], "O39": [11.8, 1.79, 8.4], "O40": [9.13, 3.23, 0.18], "O41": [0.05, 5.64, 7.87], "O43": [5.2, 9.78, 0.41], "O44": [6.0, 1.7, 8.88], "O45": [6.2, 4.32, 11.09], "O46": [6.82, 8.04, 6.26], "O47": [10.51, 2.65, 2.47], "O48": [-0.33, 10.59, -0.83], "O49": [1.29, 8.11, 7.87], "O50": [3.95, 5.54, 4.32], "O51": [2.87, 2.69, 6.16], "O52": [7.48, 8.72, 3.45], "O53": [7.69, 6.12, 8.56], "O54": [7.88, 9.49, 9.5], "O56": [7.9, 3.48, 2.95], "O57": [9.26, 6.15, -0.35], "O58": [0.45, 6.17, 4.51], "O60": [9.42, 5.47, 5.85], "O61": [2.49, 3.98, 0.63], "O62": [9.66, 8.17, 6.28], "Y64": [1.06, 10.24, 0.82], "Y65": [7.52, 1.23, 5.01], "Y66": [-0.14, 4.04, 0.85], "Y67": [1.82, 1.05, 7.45], "Y68": [4.88, 6.32, 6.25], "Y69": [3.05, 9.11, 6.96], "Y70": [6.47, 11.28, 8.12], "Y71": [11.37, 6.7, 6.07], "Y72": [5.7, 5.82, 9.58], "Y73": [9.85, 5.4, 9.46], "Y74": [3.97, 1.93, 4.38], "Y77": [8.16, 5.05, 1.13], "Y78": [1.99, 4.54, 5.05], "Y79": [5.29, -0.17, 1.86], "Y80": [4.59, 4.81, 0.74], "Y81": [-2.28, 10.48, 2.56], "Y82": [8.47, 1.61, 1.78], "Y83": [0.15, 1.84, 3.92], "Y86": [8.28, 7.14, 4.72], "Y87": [9.82, 4.1, 4.1], "Y88": [1.95, 6.51, 0.26], "Y89": [10.67, 0.3, 9.8], "Y90": [3.21, 7.66, 3.56], "Y91": [7.46, 2.55, 10.27], "Y92": [9.77, 10.28, 5.69], "Y93": [6.01, 8.01, 1.57], "Y95": [2.11, 6.26, 8.59], "Y96": [4.69, 2.72, 7.4], "Y97": [4.26, 0.52, 9.9], "Y98": [1.74, 3.44, 10.18], "Y99": [4.04, 8.66, 10.4], "Y100": [8.22, 8.09, 7.91], "Y101": [5.92, 9.51, 4.86], "Y102": [5.94, 4.36, 3.63], "Y103": [9.19, 8.27, 11.04], "Y104": [-0.27, 7.63, 2.85], "Si105": [4.28, 11.48, 6.2]}}]}